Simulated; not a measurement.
{"formula": "WNiB", "space_group": "Pnma", "property": "Bader charges", "method": {"name": "r²SCAN, with Bader's analysis of the density", "program": "our DFT code", "known_error": "In our tests on over 100 crystals, our DFT code's and VASP's mean charges of an element differed by 0.01 e in the median, and by about 0.3 e at most, in perchlorates, where our DFT code's match a calculation with all the electrons."}, "notes": ["A Bader charge is not an oxidation state: in a salt it's usually smaller, and in an alloy it also counts how the atoms share the space.", "Our own script averages the atoms' charges, and gives any maximum of the density on a bond between two like atoms of a non-metal or metalloid to those atoms.", "Electrons between the atoms, as in an electride, count as an atom's unless the density has a maximum there.", "The values leave out spin–orbit coupling."], "structure": {"cell": {"a": 5.706, "b": 3.254, "c": 6.606}, "sites": [["W", "4c", 0.0285, 0.25, 0.1695], ["Ni", "4c", 0.1454, 0.25, 0.5581], ["B", "4c", 0.2708, 0.25, 0.87]], "relaxed_in": "r²SCAN", "starting_structure": "a calculated one from the Alexandria database"}, "values": {"mean_charges_e": {"W": 0.98, "Ni": -0.18, "B": -0.8}, "mean_basin_volumes_Å3": {"W": 12.6, "Ni": 9.6, "B": 8.4}}, "ground_state": {"method": "r²SCAN", "program": "our DFT code", "energy_above_hull_meV_per_atom": 14, "magnetic_order": "none"}, "run_times": {"this_property": ["Our DFT code, r²SCAN single point with Bader charges (12 atoms, 720 k-points): 70 s on 4 vCPUs (AMD EPYC)."]}}